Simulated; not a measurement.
{"formula": "EuGaSn", "space_group": "P6_3/mmc", "property": "Bader charges", "method": {"name": "r²SCAN, with Bader's analysis of the density", "program": "our DFT code", "known_error": "In our tests on over 100 crystals, our DFT code's and VASP's mean charges of an element differed by 0.01 e in the median, and by about 0.3 e at most, in perchlorates, where our DFT code's match a calculation with all the electrons."}, "notes": ["Sites are numbered by element in the order of the structure's list, and are given only where an element's atoms differ by 0.05 e or more.", "A Bader charge is not an oxidation state: in a salt it's usually smaller, and in an alloy it also counts how the atoms share the space.", "Our own script averages the atoms' charges, and gives any maximum of the density on a bond between two like atoms of a non-metal or metalloid to those atoms.", "Electrons between the atoms, as in an electride, count as an atom's unless the density has a maximum there.", "The values leave out spin–orbit coupling.", "The remaining notes are on the crystal's structure and ground state.", "r²SCAN puts Eu's filled 4f levels too high, which narrows the gap of a compound of divalent Eu or closes it, and its volume can be 5% too small.", "A non-collinear magnetic order, of which none was calculated, may be lower.", "r²SCAN can choose the wrong magnetic order in a metal."], "caution": "The crystal's structure or ground state is in some doubt; see the notes after the results.", "structure": {"cell": {"a": 4.517, "c": 18.171}, "sites": [["Eu", "2a", 0, 0, 0], ["Eu", "2b", 0, 0, 0.25], ["Ga", "4f", "1/3", "2/3", 0.1624], ["Sn", "4f", "1/3", "2/3", 0.6155]], "relaxed_in": "r²SCAN", "starting_structure": "a measured one from the Crystallography Open Database"}, "values": {"mean_charges_e": {"Eu": 1.26, "Ga": -0.43, "Sn": -0.83}, "charges_of_unlike_sites_e": {"Eu1": 1.29, "Eu2": 1.23}, "mean_basin_volumes_Å3": {"Eu": 22.0, "Ga": 22.9, "Sn": 35.5}}, "ground_state": {"method": "r²SCAN", "program": "our DFT code", "energy_above_hull_meV_per_atom": 0, "magnetic_order": "antiferromagnetic", "kind_of_order_is_decided_in_this_method": false}, "notes_on_the_results": {"notes": ["The remaining notes are on the crystal's structure and ground state.", "The magnetic order is undecided, since the lowest states are too close to rank with confidence.", "Spin–orbit coupling takes the ground state's density of states at the Fermi level from 0.22 to 0.34 per eV per atom."]}, "run_times": {"this_property": ["Our DFT code, r²SCAN single point with Bader charges (24 atoms, 216 k-points, spin-polarised): 6.4 min on 16 vCPUs (AMD EPYC)."]}}